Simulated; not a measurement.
{"formula": "CoTeO3", "space_group": "Pnma", "property": "band gap", "method": {"name": "HSE06, without phonons or spin–orbit coupling, but for the values that name the coupling", "program": "dft", "known_error": "In our tests on 44 magnetic insulators of 3d metals, HSE06 missed the measured gap, mostly an edge of absorption, by 0.7 eV on average, and was usually too wide."}, "notes": ["Excitations within a partly filled d shell can absorb light far below this gap.", "That is with the moments along c, and is only an estimate, since a magnet's band edges may be other states in the two methods.", "The remaining notes are on the crystal's structure and ground state.", "r²SCAN+U can choose the wrong magnetic order, or give one to a crystal that really has none."], "values": {"band_gap_eV": 3.87, "gap_type": "direct", "valence_top_at": "Γ", "conduction_bottom_at": "Γ", "least_direct_gap_eV": 3.87, "band_gap_with_spin_orbit_eV": 3.82, "sizes_of_the_largest_moments_within_atomic_spheres_μB": {"Co": 2.63}}, "structure": {"cell": {"a": 6.026, "b": 7.54, "c": 5.352}, "sites": [["Co", "4a", 0, 0, 0], ["Te", "4c", 0.0099, 0.25, 0.4867], ["O", "4c", 0.4488, 0.25, 0.6635], ["O", "8d", 0.1837, 0.565, 0.6331]], "relaxed_in": "r²SCAN+U (U = 2.3 eV on Co)", "starting_structure": "a calculated one from the Materials Project"}, "ground_state": {"method": "r²SCAN+U", "program": "dft", "energy_above_hull_meV_per_atom": 41, "band_gap_eV": 2.84, "band_gap_with_spin_orbit_eV": 2.79, "magnetic_order": "antiferromagnetic"}, "notes_on_the_results": {"notes": ["The gap with spin–orbit coupling is HSE06's, less the 0.05 eV that the coupling takes from the gap in r²SCAN+U on this structure."]}, "run_times": {"this_property": ["HSE06 single point with band energies (20 atoms, 36 k-points, bands at 3 k-points, spin-polarised): 1.7 min on 16 vCPUs (AMD EPYC)."]}}